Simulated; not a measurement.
{"material": "amorphous Hf₀.₅Ti₀.₅O₁.₂₂N₀.₅₂ on Si", "family": "amorphous insulators on silicon, germanium and other cubic channels", "design": {"channel": "Si", "host": "Hf", "guest": "Ti", "share": 0.5, "nitrogen": 0.3}, "what": "one cell of amorphous Hf₀.₅Ti₀.₅O₁.₂₂N₀.₅₂", "formula": "Hf19Ti19N20O46", "method": "Quenched from the melt with the learned potential PET-MAD, which also gave the vibrations, and relaxed with its cell in r²SCAN (our DFT code). The gap with vibrations is from one snapshot, so its difference from the gap at rest is noisy. A gap is at Γ. It passes over one filled level for every 20 anions, and up to as many empty ones that are spread over fewer than ten atoms. The optical permittivity is from r²SCAN in VASP.", "check_against_measurements": {"summary": "This method failed its check, against internal photoemission from one group on 12 channels and photoemission from seven groups on silicon. Between channels, a change in the insulator's conduction edge over the channel's valence edge was 0.68 eV off (root mean square), where 0.5 was allowed and predicting no change gives 0.70. A change of insulator was 0.69 eV off for electrons, against 0.64, and 0.87 for holes, against 0.92. Without silica, both were about twice as far off as predicting no change. Against internal photoemission, the conduction edges of insulators other than silica lay 0.5 eV too low on silicon, on average, and 0.5 eV too high on germanium. Barriers for holes were 0.7 eV too high on average, and Al₂O₃'s and HfO₂'s on silicon 0.9 to 2.3 eV too high. Nine of the alloy channels weren't compared, SiGe among them. The channel's gap, which the barrier for electrons subtracts, is unchecked, as are the density, the permittivity and the bonds.", "properties": {}}, "caveats": ["By our own rule, a cell is partly crystallised if its cations' strongest Bragg peak is over half a perfect crystal's. Glassy ones have 0.15 to 0.4 of it, and some lie between.", "The hybrid's gaps of these glasses can miss those of real films by about 2 eV either way. Silica's is 9.9 eV against a measured 8.9 (Afanas'ev and Stesmans, 2000)."], "quench_ps": 14.1, "partly_crystallised": false, "density_g_cm3": 6.765, "optical_permittivity_zz": 5.66, "gap_ev": {"r2scan": 2.534, "hse06": 3.461, "dielectric_dependent_pbe0": 3.606, "dielectric_dependent_pbe0_with_vibrations": 3.278}, "cations": {"Hf": {"anions_around": 6.158, "median_bond_angstrom": 2.12}, "Ti": {"anions_around": 5.474, "median_bond_angstrom": 1.959}}, "largest_force_left_ev_angstrom": 0.026, "structure_from_learned_potential": {"lattice_angstrom": [[10.906, 0.0, 0.0], [0.0, 10.906, 0.0], [0.0, 0.0, 10.906]], "sites_fractional": [["O", 0.4863, 0.594, 0.4964], ["Hf", 0.9735, 0.5578, 0.0232], ["Hf", 0.7132, 0.2837, 0.3175], ["Hf", 0.5095, 0.8425, 0.0739], ["O", 0.4136, 0.0046, 0.0758], ["O", 0.9968, 0.9762, 0.576], ["O", 0.0367, 0.0269, 0.2956], ["Hf", 0.6964, 0.0353, 0.8213], ["Hf", 0.3654, 0.3689, 0.8208], ["Ti", 0.2906, 0.8696, 0.7366], ["O", 0.9988, 0.7515, 0.9749], ["N", 0.6378, 0.7443, 0.1843], ["Hf", 0.9881, 0.0288, 0.7707], ["Ti", 0.2231, 0.3476, 0.0877], ["O", 0.1431, 0.2129, 0.4671], ["O", 0.0977, 0.8665, 0.7689], ["O", 0.4007, 0.7913, 0.2178], ["O", 0.2984, 0.1837, 0.151], ["Ti", 0.7849, 0.7452, 0.5046], ["O", 0.4751, 0.4892, 0.7083], ["Ti", 0.8902, 0.2306, 0.0364], ["Hf", 0.5251, 0.8944, 0.5582], ["O", 0.8444, 0.3541, 0.4308], ["O", 0.9783, 0.1652, 0.8988], ["N", 0.8332, 0.1048, 0.6919], ["Ti", 0.2755, 0.1227, 0.7025], ["O", 0.5036, 0.5448, 0.2581], ["Ti", 0.1412, 0.5365, 0.2617], ["O", 0.2719, 0.0036, 0.3182], ["Hf", 0.4369, 0.0944, 0.2646], ["N", 0.9679, 0.3752, 0.655], ["O", 0.5673, 0.0442, 0.6779], ["Ti", 0.5995, 0.2494, 0.024], ["N", 0.5808, 0.3644, 0.4467], ["O", 0.1096, 0.1575, 0.7121], ["N", 0.7274, 0.1638, 0.9516], ["N", 0.6263, 0.7965, 0.4215], ["Hf", 0.143, 0.0361, 0.4549], ["O", 0.2523, 0.6441, 0.3262], ["O", 0.7546, 0.5231, 0.7243], ["N", 0.2056, 0.7012, 0.6499], ["Ti", 0.3586, 0.6037, 0.6352], ["Ti", 0.7071, 0.8762, 0.2708], ["O", 0.2962, 0.4727, 0.5212], ["O", 0.1448, 0.8215, 0.1819], ["N", 0.2954, 0.5606, 0.8209], ["Hf", 0.9788, 0.8387, 0.2756], ["O", 0.7437, 0.4617, 0.2357], ["O", 0.1526, 0.019, 0.0252], ["Hf", 0.4105, 0.4258, 0.3781], ["O", 0.922, 0.3828, 0.9733], ["N", 0.8485, 0.8897, 0.1555], ["Ti", 0.3262, 0.1155, 0.9706], ["N", 0.1655, 0.5157, 0.0582], ["O", 0.7499, 0.5791, 0.4925], ["N", 0.9323, 0.7066, 0.6137], ["O", 0.6328, 0.4073, 0.0082], ["N", 0.2685, 0.9804, 0.6013], ["N", 0.7284, 0.1458, 0.4677], ["Hf", 0.0622, 0.3258, 0.8268], ["N", 0.0245, 0.5436, 0.8277], ["N", 0.2289, 0.2607, 0.9179], ["O", 0.563, 0.2271, 0.1973], ["O", 0.2678, 0.4042, 0.2524], ["O", 0.4986, 0.035, 0.4417], ["Hf", 0.6189, 0.4829, 0.5926], ["Ti", 0.8068, 0.0114, 0.5404], ["Ti", 0.9121, 0.5435, 0.6947], ["Ti", 0.1383, 0.108, 0.1739], ["N", 0.2577, 0.7645, 0.9345], ["O", 0.7189, 0.8788, 0.6143], ["Hf", 0.6328, 0.5587, 0.1119], ["Ti", 0.5059, 0.7034, 0.3395], ["O", 0.4663, 0.2135, 0.9213], ["Hf", 0.8072, 0.8109, 0.9983], ["O", 0.6383, 0.8881, 0.9406], ["Hf", 0.8151, 0.2703, 0.5988], ["O", 0.7877, 0.6259, 0.0141], ["N", 0.0581, 0.485, 0.4042], ["O", 0.3828, 0.4264, 0.0048], ["Hf", 0.8827, 0.526, 0.3474], ["O", 0.3898, 0.8053, 0.4441], ["O", 0.6518, 0.3059, 0.6632], ["Hf", 0.5323, 0.1959, 0.54], ["N", 0.3172, 0.0144, 0.8293], ["O", 0.4007, 0.2344, 0.393], ["O", 0.8541, 0.9309, 0.8619], ["O", 0.8412, 0.9137, 0.4035], ["O", 0.4875, 0.6587, 0.0167], ["O", 0.4002, 0.2372, 0.6703], ["Ti", 0.138, 0.8465, 0.0156], ["O", 0.207, 0.3717, 0.7132], ["O", 0.1135, 0.8317, 0.4268], ["O", 0.8668, 0.7119, 0.3589], ["Ti", 0.2696, 0.8096, 0.3262], ["Ti", 0.327, 0.5878, 0.9878], ["Hf", 0.1292, 0.377, 0.5379], ["N", 0.0692, 0.2482, 0.1228], ["N", 0.9868, 0.6017, 0.2032], ["O", 0.5874, 0.9764, 0.217], ["Ti", 0.1521, 0.6629, 0.815], ["O", 0.4334, 0.7802, 0.6845], ["O", 0.8192, 0.2171, 0.1851], ["Ti", 0.0666, 0.8012, 0.5971]]}, "structure_after_r2scan": {"lattice_angstrom": [[11.123, -0.03, 0.029], [-0.03, 10.886, 0.11], [0.029, 0.11, 10.781]], "sites_fractional": [["O", 0.4886, 0.5962, 0.4982], ["Hf", 0.9674, 0.5512, 0.0151], ["Hf", 0.71, 0.2904, 0.319], ["Hf", 0.5111, 0.8446, 0.0725], ["O", 0.4156, 0.0058, 0.0821], ["O", 0.998, 0.9758, 0.577], ["O", 0.0382, 0.0434, 0.3017], ["Hf", 0.6963, 0.0353, 0.8213], ["Hf", 0.3715, 0.3688, 0.8191], ["Ti", 0.2879, 0.873, 0.7396], ["O", 0.9941, 0.7458, 0.9803], ["N", 0.6549, 0.7533, 0.1599], ["Hf", 0.9836, 0.0231, 0.7712], ["Ti", 0.2249, 0.351, 0.0864], ["O", 0.1544, 0.2157, 0.4662], ["O", 0.0978, 0.8658, 0.7723], ["O", 0.4052, 0.7948, 0.223], ["O", 0.3001, 0.1856, 0.1521], ["Ti", 0.7905, 0.7516, 0.4982], ["O", 0.4798, 0.4893, 0.7083], ["Ti", 0.8777, 0.2261, 0.028], ["Hf", 0.5275, 0.8916, 0.559], ["O", 0.8328, 0.3629, 0.4423], ["O", 0.9778, 0.1535, 0.9054], ["N", 0.8332, 0.1067, 0.6928], ["Ti", 0.2716, 0.1276, 0.7114], ["O", 0.4996, 0.5515, 0.2574], ["Ti", 0.1337, 0.5255, 0.2712], ["O", 0.2715, 0.0023, 0.3202], ["Hf", 0.4359, 0.0934, 0.2659], ["N", 0.984, 0.3616, 0.6547], ["O", 0.5696, 0.038, 0.6782], ["Ti", 0.5984, 0.2528, 0.0256], ["N", 0.574, 0.3662, 0.4453], ["O", 0.1071, 0.1529, 0.7182], ["N", 0.7266, 0.1681, 0.9507], ["N", 0.6249, 0.7994, 0.4124], ["Hf", 0.1478, 0.0388, 0.4603], ["O", 0.241, 0.6463, 0.3158], ["O", 0.7797, 0.4706, 0.6951], ["N", 0.2038, 0.6996, 0.6515], ["Ti", 0.3599, 0.6117, 0.6385], ["Ti", 0.7077, 0.881, 0.2623], ["O", 0.3001, 0.4769, 0.5197], ["O", 0.1334, 0.8221, 0.1865], ["N", 0.3035, 0.5622, 0.8157], ["Hf", 0.9765, 0.8669, 0.2809], ["O", 0.7331, 0.4699, 0.2432], ["O", 0.1559, 0.0172, 0.0292], ["Hf", 0.4087, 0.4274, 0.3759], ["O", 0.9201, 0.3753, 0.9596], ["N", 0.8536, 0.9018, 0.1505], ["Ti", 0.3303, 0.1148, 0.9744], ["N", 0.1679, 0.5168, 0.0449], ["O", 0.7394, 0.5935, 0.4915], ["N", 0.9305, 0.7063, 0.6078], ["O", 0.629, 0.4116, 0.0069], ["N", 0.2678, 0.9864, 0.6072], ["N", 0.7234, 0.1528, 0.4708], ["Hf", 0.0677, 0.3134, 0.8309], ["N", 0.0278, 0.5392, 0.8184], ["N", 0.2365, 0.2527, 0.914], ["O", 0.5645, 0.2288, 0.1997], ["O", 0.2605, 0.4041, 0.2571], ["O", 0.4965, 0.0315, 0.4425], ["Hf", 0.6181, 0.478, 0.5889], ["Ti", 0.8003, 0.0207, 0.5403], ["Ti", 0.932, 0.5311, 0.6784], ["Ti", 0.1414, 0.1139, 0.1723], ["N", 0.2509, 0.7613, 0.9385], ["O", 0.7174, 0.8781, 0.6085], ["Hf", 0.6323, 0.5621, 0.1115], ["Ti", 0.501, 0.7047, 0.3506], ["O", 0.4705, 0.215, 0.9237], ["Hf", 0.8011, 0.8076, 0.0041], ["O", 0.6355, 0.8912, 0.9365], ["Hf", 0.8126, 0.2833, 0.6148], ["O", 0.79, 0.6182, 0.0085], ["N", 0.0521, 0.4962, 0.4238], ["O", 0.382, 0.4255, 0.0058], ["Hf", 0.8787, 0.5285, 0.3524], ["O", 0.3851, 0.7973, 0.4497], ["O", 0.6387, 0.2971, 0.6636], ["Hf", 0.5295, 0.1937, 0.5416], ["N", 0.3206, 0.0119, 0.8345], ["O", 0.4025, 0.234, 0.3907], ["O", 0.8487, 0.9268, 0.8612], ["O", 0.8352, 0.9212, 0.4014], ["O", 0.4847, 0.6616, 0.019], ["O", 0.4002, 0.2335, 0.6726], ["Ti", 0.1309, 0.8439, 0.0159], ["O", 0.2136, 0.3656, 0.7158], ["O", 0.1173, 0.8376, 0.4308], ["O", 0.88, 0.7166, 0.3519], ["Ti", 0.2672, 0.8084, 0.3247], ["Ti", 0.3295, 0.5878, 0.987], ["Hf", 0.1401, 0.376, 0.5404], ["N", 0.0787, 0.2558, 0.1185], ["N", 0.981, 0.5513, 0.1988], ["O", 0.59, 0.9807, 0.2135], ["Ti", 0.1565, 0.6556, 0.8178], ["O", 0.4295, 0.7803, 0.6871], ["O", 0.8181, 0.2304, 0.1841], ["Ti", 0.0654, 0.8006, 0.5991]]}, "run_times": ["r²SCAN and HSE06 on the channel's crystal in our DFT code (8 atoms): 26 s on 16 vCPUs (Intel Xeon).", "melt, quench and vibrations of the glass with PET-MAD, 6 runs (104 atoms): 1,940 to 2,462 s each on 4 vCPUs (AMD EPYC).", "r²SCAN relaxation of the glass in our DFT code, 6 runs (104 atoms): 212 to 543 s each on 16 vCPUs (AMD EPYC, Intel Xeon).", "levels of the glass in our DFT code, once with HSE06 and twice with dielectric-dependent PBE0, 6 runs (104 atoms): 396 to 839 s each on 16 vCPUs (AMD EPYC, Intel Xeon).", "melt and quench of the insulator on the channel with PET-MAD, 10 runs (217 atoms): 717 to 1,630 s each on 16 vCPUs (AMD EPYC, Intel Xeon).", "r²SCAN relaxation of the stack in our DFT code, 10 runs (217 atoms): 202 to 380 s each on 16 vCPUs (Intel Xeon)."]}